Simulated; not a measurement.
{"series": "The coherent twin boundary on (1 1 1) in fcc Au, by normal strain", "what_changes": "the normal strain", "about": "These values are gathered from the members' own records, and the series may have further members that aren't given here. A pair of members is compared in the methods that have both. The methods disagree on it if two put it in opposite orders, each by more than any stated margin, and it's otherwise too close to tell if one is within that margin. Signs are counted likewise. A percentage is null where the mean size is within the margin. Agreement between methods doesn't show that they're right.", "quantities": [{"quantity": "the fault's energy, in mJ/m²", "methods_and_checks": [{"for": ["−3% of normal strain", "+3% of normal strain"], "about": "r²SCAN relaxed a member in the DFT code, with plane waves and PAW, and any other functional is a single point on that structure, scaled to its own volume but for HSE06 and TASK. The strain lies along the normal, with the plane's lattice held. Every functional's energy is at r²SCAN's constant normal stress, and counts the work done against that, which is most of the strain's effect, so their agreement on it says little. Against measured intrinsic faults in eight fcc metals, three of them from compilations, the median error was 7% (11 mJ/m²) in r²SCAN, 9% in PBEsol and 21% in RPBE. Other stackings weren't checked, nor any hcp metal but Co. The effect of strain or of carriers hasn't been checked against measurements."}, {"for": ["none"], "about": "r²SCAN relaxed a member in the DFT code, with plane waves and PAW, and any other functional is a single point on that structure, scaled to its own volume but for HSE06 and TASK. Against measured intrinsic faults in eight fcc metals, three of them from compilations, the median error was 7% (11 mJ/m²) in r²SCAN, 9% in PBEsol and 21% in RPBE. Other stackings weren't checked, nor any hcp metal but Co."}], "members": [{"member": "−3% of normal strain", "r2SCAN": 31.7, "PBEsol": 27.6, "RPBE": 30.3, "LDA": 26.5}, {"member": "none", "r2SCAN": 15.0, "PBEsol": 15.4, "RPBE": 12.3, "LDA": 15.5}, {"member": "+3% of normal strain", "r2SCAN": 6.7, "PBEsol": 8.1, "RPBE": 3.7, "LDA": 8.5}], "agreement": {"margin": 2.0, "all methods": {"on_each_member's_sign": {"agree": 3, "disagree": 0}, "on_each_pair's_order": {"agree": 3, "disagree": 0}}, "PBEsol against r2SCAN": {"on_each_member's_sign": {"agree": 3, "disagree": 0}, "on_each_pair's_order": {"agree": 3, "disagree": 0}, "mean_difference": -0.767, "mean_absolute_difference_as_percent_of_the_mean_size": 11.0, "mean_absolute_difference_in_changes_between_members_as_percent_of_their_mean_size": 22.0}, "RPBE against r2SCAN": {"on_each_member's_sign": {"agree": 3, "disagree": 0}, "on_each_pair's_order": {"agree": 3, "disagree": 0}, "mean_difference": -2.37, "mean_absolute_difference_as_percent_of_the_mean_size": 13.3, "mean_absolute_difference_in_changes_between_members_as_percent_of_their_mean_size": 6.4}, "LDA against r2SCAN": {"on_each_member's_sign": {"agree": 3, "disagree": 0}, "on_each_pair's_order": {"agree": 3, "disagree": 0}, "mean_difference": -0.967, "mean_absolute_difference_as_percent_of_the_mean_size": 14.0, "mean_absolute_difference_in_changes_between_members_as_percent_of_their_mean_size": 28.0}}}]}